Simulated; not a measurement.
{"formula": "BaF2", "space_group": "Pnma", "property": "Seebeck coefficient against doping and temperature", "of": {"carriers": "electrons"}, "method": {"name": "Boltzmann equation at a constant relaxation time, on HSE06's bands with spin–orbit coupling, as our own script fitted them to its levels and r²SCAN's", "program": "The DFT code and BoltzTraP2 26.3.1", "known_error": "In our only tests with gaps over 1 eV in r²SCAN, on three oxides and TiCoSb, whose gaps reach 2.2 eV, it fell short of all 14 measured coefficients, typically by a third."}, "notes": ["BoltzTraP2 interpolated the bands from 103 k-points that symmetry leaves distinct, and misses further points near the edges by about 3 meV.", "Each mass is that of one parabolic band with as many electrons and the same conductivity or Seebeck coefficient.", "The values without an axis are for grains of all orientations side by side.", "While one sign of carrier conducts, the coefficient depends on how the relaxation time changes with energy, and not on its length. The second set of values has scattering in proportion to the density of states, which in doped crystals missed measurements by more, nearly always falling short, and sometimes had the wrong sign.", "The highest power factor is sought among the dopings of 10¹⁷ to 10²¹ per cm³ that give the coefficient the carriers' own sign, and leave the Fermi level within 0.5 eV of the gap.", "Doping only moves the Fermi level in the static crystal's bands, which is crude at 10²¹ per cm³. Phonon drag and polarons are left out, and whether the crystal can be so doped or so heated isn't calculated.", "The remaining notes are on the crystal's structure and ground state.", "A real form can lie above another if it is made at high pressure or temperature. DFT can also misrank two forms, as r²SCAN puts rutile above anatase, and hcp Co above bcc.", "The gap of a halide in r²SCAN is typically 25 to 35% too narrow, by our tests."], "structure": {"cell": {"a": 6.692, "b": 4.042, "c": 7.929}, "sites": [["Ba", "4c", 0.2492, 0.25, 0.1161], ["F", "4c", 0.3578, 0.25, 0.4308], ["F", "4c", 0.4699, 0.25, 0.8305]], "relaxed_in": "r²SCAN", "starting_structure": "a calculated one from the Materials Project"}, "values": {"net_doping_per_cm3": [1e+18, 1e+19, 1e+20, 1e+21], "seebeck_coefficient_microvolt_per_K": {"300 K": [-478, -284, -122, -32], "600 K": [-580, -383, -196, -61], "900 K": [-635, -437, -245, -85]}, "seebeck_coefficient_with_scattering_by_density_of_states_microvolt_per_K": {"300 K": [-416, -225, -81, -17], "600 K": [-517, -321, -145, -32], "900 K": [-574, -377, -190, -46]}, "seebeck_coefficient_by_axis_microvolt_per_K": {"a": {"300 K": [-484, -291, -127, -31], "600 K": [-586, -388, -200, -61], "900 K": [-639, -441, -248, -86]}, "b": {"300 K": [-475, -281, -119, -31], "600 K": [-576, -379, -193, -61], "900 K": [-633, -435, -243, -88]}, "c": {"300 K": [-476, -283, -121, -34], "600 K": [-578, -381, -195, -61], "900 K": [-634, -436, -244, -80]}}, "conductivity_over_relaxation_time_1e18_per_ohm_m_s": {"300 K": [0.037, 0.37, 3.9, 38], "600 K": [0.039, 0.39, 3.9, 37], "900 K": [0.039, 0.39, 3.9, 36]}, "conductivity_over_relaxation_time_by_axis_1e18_per_ohm_m_s": {"a": {"300 K": [0.032, 0.32, 3.5, 36], "600 K": [0.035, 0.35, 3.6, 35], "900 K": [0.036, 0.36, 3.6, 34]}, "b": {"300 K": [0.046, 0.46, 4.7, 43], "600 K": [0.046, 0.46, 4.6, 43], "900 K": [0.046, 0.46, 4.5, 42]}, "c": {"300 K": [0.034, 0.34, 3.5, 34], "600 K": [0.035, 0.35, 3.5, 34], "900 K": [0.034, 0.34, 3.4, 32]}}, "fermi_level_above_the_conduction_band_bottom_eV": {"300 K": [-0.08, -0.01, 0.08, 0.36], "600 K": [-0.21, -0.09, 0.06, 0.36], "900 K": [-0.37, -0.19, 0.01, 0.34]}, "conductivity_mass_in_electron_masses": {"300 K": [0.76, 0.75, 0.72, 0.75], "600 K": [0.73, 0.73, 0.72, 0.76], "900 K": [0.73, 0.73, 0.73, 0.78]}, "seebeck_mass_in_electron_masses": {"300 K": [0.89, 0.9, 0.99, 1.1], "600 K": [0.97, 0.98, 1.0, 1.0], "900 K": [1.0, 1.0, 1.0, 0.99]}, "highest_power_factor_over_relaxation_time_1e10_W_per_m_K2_s": {"300 K": 5.9, "600 K": 17, "900 K": 30}, "doping_at_that_power_factor_per_cm3": {"300 K": 1e+20, "600 K": 3e+20, "900 K": 4e+20}, "seebeck_coefficient_at_that_power_factor_microvolt_per_K": {"300 K": -105, "600 K": -129, "900 K": -139}, "gap_of_these_bands_eV": 9.08}, "ground_state": {"method": "r²SCAN", "program": "dft", "energy_above_hull_meV_per_atom": 20, "magnetic_order": "none"}, "notes_on_the_results": {"notes": ["The bands are r²SCAN's, corrected by a fit to HSE06's own levels at 41 k-points. Near the edges the fit misses a point that is left out of it by about 2 meV, on average.", "The bands have a gap of 9.08 eV, against a gap of 7.72 eV in r²SCAN with spin–orbit coupling.", "Within 0.3 eV of their bottom, the conduction bands have minima at Γ (one valley) and at Γ (one valley, 0.07 eV higher).", "The remaining notes are on the crystal's structure and ground state.", "The crystal lies 20 meV per atom above another structure of this formula, a measured one (COD 9009004) in space group Fm-3m."]}, "run_times": {"this_property": ["r²SCAN+SOC single point with band energies, 5 runs (12 atoms, 54 k-points): from 9 s (bands at 10 k-points) to 18 s (bands at 59 k-points) on 16 vCPUs (AMD EPYC), summing to 61 s.", "Gaussian-process model of a hybrid's correction to the bands, 3 runs: 1 to 2 s each on 4 vCPUs (AMD EPYC), summing to 4 s.", "HSE06+SOC single point with band energies, 2 runs (12 atoms, 24 k-points, light settings): 78 s (bands at 13 k-points) and 82 s (bands at 18 k-points) on 16 vCPUs (AMD EPYC).", "BoltzTraP2, band interpolation and Boltzmann transport (12 atoms, 24 bands, 103 irreducible k-points): 5 s on 4 vCPUs (AMD EPYC).", "BoltzTraP2, band interpolation and search for valleys (12 atoms, 24 bands, 103 irreducible k-points): 2 s on 4 vCPUs (AMD EPYC).", "Together these used 60 vCPU-minutes."]}}